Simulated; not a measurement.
{"formula": "Sb2XeF12", "space_group": "P2_1", "property": "refractive index and optical absorption", "method": {"name": "r²SCAN+rVV10 by independent particles, moved to HSE06's gap, without excitons, local fields, phonons or spin–orbit coupling", "program": "dft", "known_error": "In our tests on three crystals of molecules or rare-gas atoms the refractive index was 6 to 9% too high, partly because their relaxed cells are denser than the measured ones."}, "notes": ["If p, d or f levels of Sb and Xe form a band edge, spin–orbit coupling mixes them, which can brighten a weak or forbidden transition, though not one that parity forbids, and can shrink the spread between polarisations.", "The onsets rest on HSE06's gap, which is too narrow in such crystals, and leave out excitons, which lower a real edge and so take back much of that error, or reverse it. In our two tests, that gap lay 0.3 and 0.4 eV above the measured edge of absorption.", "Coordinates of k are in the reciprocal axes of the conventional cell.", "The remaining notes are on the crystal's structure and ground state.", "In a crystal of molecules, the gap in r²SCAN+rVV10 was typically 35 to 45% narrower than by G₀W₀ in our tests.", "With spin–orbit coupling a gap in r²SCAN+rVV10 is usually too narrow, so it needn't be nearer the real one than the gap without."], "caution": "Some of these results are doubtful; see the notes after them.", "structure": {"cell": {"a": 7.091, "b": 9.098, "c": 8.034, "beta": 108.47}, "sites": [["Sb", "2a", 0.0499, 0, 0.1363], ["Sb", "2a", 0.3098, 0.2599, 0.6982], ["Xe", "2a", 0.3228, 0.7695, 0.7057], ["F", "2a", 0.0798, 0.6105, 0.7196], ["F", "2a", 0.133, 0.3614, 0.51], ["F", "2a", 0.1352, 0.3372, 0.8458], ["F", "2a", 0.1533, 0.5633, 0.0594], ["F", "2a", 0.1498, 0.8738, 0.0019], ["F", "2a", 0.1357, 0.0991, 0.6511], ["F", "2a", 0.2153, 0.9256, 0.3485], ["F", "2a", 0.2154, 0.1602, 0.1416], ["F", "2a", 0.4498, 0.4354, 0.7746], ["F", "2a", 0.4572, 0.1674, 0.9066], ["F", "2a", 0.4682, 0.1933, 0.5671], ["F", "2a", 0.4793, 0.405, 0.3102]], "relaxed_in": "r²SCAN+rVV10", "starting_structure": "a measured one from the Crystallography Open Database"}, "values": {"refractive_index_at_long_wavelengths": 1.5, "electronic_permittivity": 2.24, "refractive_index_at_589_nm": 1.51, "refractive_index_at_589_nm_by_polarisation": {"nearly perpendicular to the ab plane": 1.46, "along b": 1.52, "at 3° from a": 1.54}, "birefringence_at_long_wavelengths": 0.078, "birefringence_at_589_nm": 0.085, "abbe_number": 49, "onset_of_direct_absorption_at_1_per_μm_eV": 4.75, "onset_above_band_gap_eV": 0.08, "onset_of_direct_absorption_at_10_per_μm_eV": 6.06, "direct_absorption_at_589_nm_per_μm": 0, "efficiency_of_an_ideal_solar_cell_0.5_μm_thick_by_direct_absorption_percent": 0.0}, "ground_state": {"method": "r²SCAN+rVV10", "program": "dft", "energy_above_hull_meV_per_atom": 1, "magnetic_order": "none"}, "notes_on_the_results": {"notes": ["Every transition is moved up by 1.27 eV, which makes the least direct gap 4.69 eV, as in HSE06. The band gap in HSE06 is 4.66 eV, and without phonons nothing is absorbed between the two.", "The transition across r²SCAN+rVV10's least direct gap, at the zone-boundary point k = (0.5, 0, −0.5), is weak: its Kane energy 2|p|²/m is 0.02 eV, as a mean over polarisations. That is summed over the 2 transitions within about 0.03 eV of the lowest. No transition at that point up to 3.0 eV higher has a mean Kane energy of 1 eV.", "Some polarisation reaches 1 per μm at 4.71 eV, and at 4.83 eV all of them do, a spread of 0.12 eV. The first polarisation lies at 40° from a and the last along b, 90° apart.", "Up to 12 eV, the mean ε₂, smoothed by 0.1 eV, has 6 peaks, of which the lowest in energy and the most prominent are 0.67 at 6.2 eV, 1.5 at 7.0 eV, 1.7 at 7.6 eV and 1.8 at 9.1 eV.", "Spin–orbit coupling, which is left out, narrows the least direct gap by 0.25 eV, and may move the onsets by as much.", "The remaining notes are on the crystal's structure and ground state.", "Its volume ends 6% smaller than in the measured structure from which it began. The calculation leaves out thermal and zero-point expansion."]}, "run_times": {"this_property": ["HSE06 single point with band energies (30 atoms, 12 k-points, bands at 6 k-points): 34 s on 16 vCPUs (Intel Xeon).", "r²SCAN+rVV10 single point with independent-particle optics (30 atoms, 40 k-points, 222 bands, k·p interpolation between the k-points): 70 s on 16 vCPUs (Intel Xeon).", "r²SCAN+rVV10 single point with independent-particle optics (30 atoms, 40 k-points, 1 k-point for the optics, 50 empty bands): 62 s on 16 vCPUs (Intel Xeon).", "Together these used 44 vCPU-minutes."]}}